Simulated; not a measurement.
{"formula": "Hg2Ge2AsP3", "space_group": "C2", "property": "barrier to an ion's migration", "of": {"ion": "Hg", "charge": 2, "mechanism": "interstitial", "path": "the easiest"}, "method": {"name": "r²SCAN in a supercell, on paths from nudged elastic bands in the learned potential PET-MAD", "program": "The DFT code, with UPET 0.3.1 and ASE 3.30 for the paths", "known_error": "For insulators' own interstitials we have compared only four barriers with measurements, and plain r²SCAN was 0.2 to 0.4 eV too low for F in three fluorites, and 0.06 for Ag in AgBr."}, "notes": ["The barrier is the least energy, above the lowest form of one isolated interstitial, at which the hops that were found join into an endless path. The energy to make the interstitial, its binding to other defects, and zero-point motion are left out.", "The potential's own figures, the hops' lengths and the size corrections come from structures that the learned potential PET-MAD relaxed and DFT didn't. The potential was trained on r²SCAN, and has no notion of charge.", "Each energy has its own size correction, for the strain between the defect and its periodic copies, which the potential finds in a cell of 288 atoms.", "The search follows a limited number of forms and hops, and can miss a lower path.", "Fixed settings of the search for hops, unless a run says otherwise: BFGS relaxes the defect's forms to 0.015 eV/Å or for 150 steps, whichever comes first. Each hop is first relaxed halfway along, in up to 5 of the roomiest ways past the atoms in between. Only hops that may bear on a barrier, and a few more, get a band, by one of those ways. Another way gets one only if its middle lies below that band's top, so a lower way can be missed. A band starts with 5 to 9 images between its ends, and has springs of 1 eV/Å² and the improved tangent. FIRE moves it to 0.3 eV/Å or for 25 steps, and then, with its top image climbing and looser limits for the others, to 0.04 eV/Å or for 80 steps. A band that passes a resting place is split there. A top image that hasn't settled is then moved on its own, by BFGS. A hop is given up if its ends relax to other places, if over 0.12 eV/Å is left on its top image, or if an atom jumps over 2.2 Å between images. In a larger cell BFGS relaxes each form and saddle to 0.01 eV/Å or for 110 steps, with a saddle kept from moving along its unstable mode, or along its band if none is found. It counts as lost there if its fastest atom's distance to one of its 4 nearest neighbours changes by over 0.3 Å. Any band still running 120 minutes into the search is stopped, and so is any relaxation at 180 minutes.", "Fixed settings of the denser bands in PET-MAD: up to 12 hops that still have no saddle, and may decide the easiest path or the barrier that was asked for, get such bands from two starts, and keep the lower. Those have 7 to 35 images between their ends, whatever number the run has set, and springs of 5 eV/Å². FIRE moves them whole for up to 250 steps, and only then do their top images climb, by BFGS. They are given up 220 minutes into the search, and in this potential the search's other two limits on time are 180 minutes longer than usual.", "Fixed settings of DFT's correction of a hop: it takes up to 10 quasi-Newton steps, which start from the potential's force constants and move no atom over 0.2 Å. They end once the next is predicted to change the energy by under 0.02 eV, or 0.06 after the last that is allowed, and that change is added. A saddle whose first forces reach 0.15 eV/Å (rms) is also tested by a step off it, if any step is left.", "The values leave out spin–orbit coupling.", "The remaining notes are on the crystal's structure and ground state.", "The ground state's two gaps alone don't show whether spin–orbit coupling has inverted the bands."], "caution": "The crystal's structure or ground state is in some doubt; see the notes after the results.", "values": {"barrier_eV": 0.6, "path_crosses_the_crystal": "along c", "hops_calculated_in_DFT": [{"between": "form A and form B", "atoms_move_in_step": false, "atoms_move_by_Å": [3.08, 2.89, 1.47, 1.33], "saddle_above_the_lowest_form_eV": 0.6}, {"between": "form B and form B", "atoms_move_in_step": false, "atoms_move_by_Å": [3.05, 1.47, 1.31], "saddle_above_the_lowest_form_eV": 0.6}, {"between": "form A and form B", "only_turns_in_place": true, "atoms_move_by_Å": [1.88, 1.88], "saddle_above_the_lowest_form_eV": 0.74}, {"between": "form A and form A", "atoms_move_by_Å": [2.49, 1.45, 1.33], "saddle_above_the_lowest_form_eV": 0.85}], "energy_above_the_lowest_form_eV": {"form A": 0.0, "form B": 0.05}, "neighbours_of_the_ion_that_moves_farthest": {"at_the_limiting_saddle": "2 P at 2.43 to 2.55 Å and 1 As at 2.76 Å", "nearest_other_atom_there": "Hg at 2.78 Å", "nearest_P_there_had_they_not_moved": "2.04 to 2.55 Å"}, "size_correction_in_the_barrier_eV": 0.01, "by_the_learned_potential_alone": {"barrier_eV": 0.63, "energies_along_the_limiting_hop_without_size_correction_eV": [0.07, 0.53, 0.61, 0.49, 0.41, 0.52, 0.62, 0.47, 0.07], "limiting_hop_bows_by_Å": 1.3}}, "structure": {"cell": {"a": 12.421, "b": 5.773, "c": 5.803, "beta": 117.37}, "sites": [["Hg", "4c", 0.1303, 0, 0.8684], ["Ge", "4c", 0.1263, 0.4854, 0.38], ["As", "2a", 0, 0.7164, 0], ["P", "2b", 0, 0.2701, 0.5], ["P", "4c", 0.2494, 0.2365, 0.282]], "relaxed_in": "r²SCAN", "starting_structure": "a calculated one from the Open Quantum Materials Database"}, "ground_state": {"method": "r²SCAN", "program": "dft", "energy_above_hull_meV_per_atom": 22, "magnetic_order": "none"}, "notes_on_the_results": {"notes": ["The supercell has 48 atoms and repeats every 10.7 Å, with the crystal's lattice held. The interstitial is made by adding Hg²⁺, against a uniform background charge, so no polaron goes with it. The crystal's gap is too narrow to tell whether the interstitial keeps that charge, or passes some of it to the bands.", "As the potential relaxes it, without DFT, the interstitial can rest in several forms. Form A is a pair of Hg atoms 2.77 Å apart, in place of one on a site of Hg. Form B, which is 0.09 eV higher, is a pair of Hg atoms 2.76 Å apart, in place of one on a site of Hg.", "In the potential, and before any correction for the cell's size, the limiting hop has a resting place on the way, 0.21 eV below the saddle.", "On the potential's interstitial and saddle, r²SCAN found forces of 0.09 eV/Å (rms). Relaxing them in r²SCAN moved atoms by up to 0.31 Å. That took 1 step for the interstitial and 2 steps for the saddle.", "Of 15 candidate hops, the potential has a finished band for each. With no correction for the cell's size, it has the limiting hop's top at 0.62 eV. The lowest hops that this calculation left to the potential are one from form A to form B, in which 4 atoms move, but not in step, by 3.14, 2.89, 1.33 and 1.31 Å, with its top at 0.62 eV; one from form A to form A, in which 3 atoms move together, by 3.06, 1.45 and 1.33 Å, at 0.68 eV; one from form A to form B, in which 3 atoms move together, by 3.51, 1.45 and 1.31 Å, at 0.69 eV.", "By the potential alone, on structures that it relaxed and with its size corrections, joining hops into one network in the (1 −1 0) plane takes no more than its own easiest path.", "No barrier is given for all three directions, since DFT didn't settle the saddle in 10 steps from the learned potential's structure.", "In the supercell the potential has 0.62 eV for the saddle that limits its own easiest path, and on the same structures, with no atom moved, a second potential, PET-OMat, has 0.51 eV.", "The remaining notes are on the crystal's structure and ground state.", "In r²SCAN, a gap as narrow as this crystal's is often half the real one, or less."]}, "run_times": {"this_property": ["The learned potential PET-MAD, relaxations and nudged elastic bands for an interstitial's hops, then single points of the smaller cell in PET-OMat (49 atoms, at least 15 paths, minima and saddles relaxed again with 289 atoms): 21 min on 16 vCPUs (AMD EPYC).", "The learned potential PET-MAD, finite-difference Hessian to precondition DFT's steps, 6 runs (49 atoms): 21 to 29 s each on 4 vCPUs (Intel Xeon), summing to 2.6 min.", "r²SCAN single point, 15 runs (49 atoms, 45 k-points, charged cell): 66 s to 1.7 min each on 16 vCPUs (AMD EPYC), summing to 21 min.", "Together these used 11 vCPU-hours."]}}